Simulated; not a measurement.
{"formula": "NaTlCrO4", "space_group": "P2_1/m", "property": "Bader charges", "method": {"name": "r²SCAN, with Bader's analysis of the density", "program": "our DFT code", "known_error": "In our tests on over 100 crystals, our DFT code's and VASP's mean charges of an element differed by 0.01 e in the median, and by about 0.3 e at most, in perchlorates, where our DFT code's match a calculation with all the electrons."}, "notes": ["A Bader charge is not an oxidation state: in a salt it's usually smaller, and in an alloy it also counts how the atoms share the space.", "Our own script averages the atoms' charges, and gives any maximum of the density on a bond between two like atoms of a non-metal or metalloid to those atoms.", "The values leave out spin–orbit coupling.", "The remaining notes are on the crystal's structure and ground state.", "In a chromate or an alkali metal's vanadate, the gap in r²SCAN can be too wide, as four were by 15 to 23% in our tests."], "structure": {"cell": {"a": 5.9, "b": 5.778, "c": 7.219, "beta": 106.18}, "sites": [["Na", "2e", 0.2104, 0.25, 0.0603], ["Tl", "2e", 0.2829, 0.25, 0.5822], ["Cr", "2e", 0.7445, 0.25, 0.1557], ["O", "2e", 0.5802, 0.25, 0.3063], ["O", "2e", 0.5739, 0.25, 0.9345], ["O", "4f", 0.0829, 0.5204, 0.8066]], "relaxed_in": "r²SCAN", "starting_structure": "a calculated one from the Alexandria database"}, "values": {"mean_charges_e": {"Na": 0.9, "Tl": 0.85, "Cr": 2.15, "O": -0.98}, "mean_basin_volumes_Å3": {"Na": 8.7, "Tl": 30.7, "Cr": 7.0, "O": 17.5}}, "ground_state": {"method": "r²SCAN", "program": "our DFT code", "energy_above_hull_meV_per_atom": 28, "magnetic_order": "none"}, "run_times": {"this_property": ["Our DFT code, r²SCAN single point with Bader charges (14 atoms, 160 k-points): 63 s on 4 vCPUs (Intel Xeon)."]}}